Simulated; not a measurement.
{"formula": "Ac2AuAs2O", "space_group": "C2/m", "property": "Mössbauer parameters", "of": {"nucleus": "197Au"}, "method": {"name": "r²SCAN", "program": "dft", "known_error": "Those of linear gold(I) were 11 to 38% too small, and those of square-planar gold(III) up to 1.9 mm/s off, most of all where the measured one is near zero."}, "notes": ["Spin–orbit coupling is left out, which can move the gradients at and beside Au. In our tests it moved some heavy elements' by next to nothing, and Bi's in Bi₂Se₃ by over half.", "The line was fitted to shifts from −1.47 to +2.45 mm/s, so one outside that range may be further off."], "caution": "The crystal's structure or ground state is in some doubt; see the notes after the results.", "values": {"sites": {"Au": {"isomer_shift_mm_per_s": null, "quadrupole_splitting_mm_per_s": 5.44, "Vzz_1e21_V_per_m2": 50.5, "asymmetry": 0.32, "Vzz_axis": "at 90° to its shortest bond (to As)"}}}, "structure": {"cell": {"a": 16.223, "b": 4.483, "c": 10.655, "beta": 130.94}, "sites": [["Ac", "4i", 0.133, 0, 0.3142], ["Ac", "4i", 0.1762, 0, 0.7375], ["Au", "4i", 0.4131, 0, 0.1258], ["As", "4i", 0.1439, 0, 0.0227], ["As", "4i", 0.4497, 0, 0.5497], ["O", "4i", 0.2756, 0, 0.6281]], "relaxed_in": "r²SCAN", "starting_structure": "a guess, made by putting other elements into another crystal's structure, and relaxing or resizing it with learned potentials"}, "ground_state": {"method": "r²SCAN", "program": "dft", "energy_above_hull_meV_per_atom": 0, "magnetic_order": "none"}, "notes_on_the_results": {"notes": ["The parameters are for atoms at rest. Velocities are for the γ ray of 77.3 keV. The splitting has the sign of eQVzz, for the ground level's tabulated quadrupole moment Q of +547 mb (Stone, IAEA, INDC(NDS)-0833, 2021).", "At Au the isomer shift comes out as +2.74 mm/s.", "By Löwdin's projections in the DFT code, Au's d orbitals hold 9.61 electrons, and dxy + dx²−y² − (dxz + dyz)/2 − dz² is −0.04, with z along the axis of Vzz. These counts move charge from anions to cations, so they compare only between sites with like neighbours, and to about 0.03 electron. A positive imbalance makes Vzz more positive, but uneven p orbitals, which aren't counted, often outweigh it.", "The isomer shift is against a source in Pt, from the density at the nucleus by a straight line that is fitted to the measured shifts of 12 sites. It misses those by nearly a fifth of their range, so the shift isn't given as a value.", "The remaining notes are on the crystal's structure and ground state.", "In r²SCAN, a gap as narrow as this crystal's is often half the real one, or less."]}, "run_times": {"this_property": ["r²SCAN single point with electric field gradients (12 atoms, 135 k-points): 29 s on 4 vCPUs (Intel Xeon).", "r²SCAN single point (12 atoms, 135 k-points): 98 s on 4 vCPUs (Intel Xeon).", "Together these used 8.5 vCPU-minutes."]}}